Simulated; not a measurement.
{"fragment": "SiI4", "formula": "SiI4", "face": "C54-TiSi₂(131)", "about": "Part of a network of reactions for the thermal atomic layer deposition of TiSi2 on itself. The slab was cut from the crystal at rev-vdW-DF2's lattice (a = 4.805, b = 8.267, c = 8.541 Å), and is 7.5 Å thick, with its lowest 50% of atoms held and Si and Ti outermost. In rev-vdW-DF2 its surface energy is 10% above that of the lowest face that was tried, (111), at chemical potentials midway between those of the film's equilibria with its two neighbouring solids. In rev-vdW-DF2's tests of this slab with Cl, CO and an adatom, a finer k-mesh than the energies' moved an energy of adsorption by up to 0.01 eV (0.8%), a wider cell (where the site was the same) by 0.008 eV (0.5%), and more held layers by 0.01 eV (0.7%), where the percentages are of those energies' mean size. By rev-vdW-DF2's static energies this ending would take up more Si even at the film's Si-poor limit, so a lone fragment here binds to a face that would probably be partly covered. The film is taken to be this form of the crystal, though it may grow in another, or be amorphous.", "method": "Plane-wave PAW DFT. rev-vdW-DF2 made the structures and vibrations, from starts that learned potentials proposed, and r²SCAN+rVV10, optB88-vdW and RPBE are single points on those structures. optB88-vdW is close kin to rev-vdW-DF2, so their agreement shows little, and RPBE has no dispersion, so it binds large fragments too weakly. A star marks what is adsorbed. Each fragment is alone in its cell on a clean face, where a film that grows is crowded and rough. Energies are electronic, with no zero-point energy unless they say so. The slab is Ti24Si48, with its lowest 36 atoms held, in a cell of 1.11 nm² by 25 Å, with a dipole correction. Its k-mesh is 2×2 shifted for structures and 3×3 shifted for energies, which are extrapolated from a Gaussian smearing of 0.2 eV. Each energy had a search for lower electronic states. rev-vdW-DF2's also tested for a magnet, and the other methods have spin only where it found one. Free molecules and solids were relaxed in rev-vdW-DF2 too, in cells and meshes of their own, and each method has one cutoff for them and the slab. Atoms count as bonded within 1.22 times the sum of their covalent radii plus 0.1 Å, and hollows of different stacking aren't told apart. Wavenumbers are with the slab held still, so by the reduced mass the stretch of a bond to one of its atoms is too low, by up to about half where that atom is much the lighter.", "search": "The learned potential PET-MAD relaxed 112 starts, which were made by bringing the free molecule down onto the face, so a form that lies behind a barrier isn't among them. It then tried 96 changes to the lowest. Another learned potential relaxed 144 more starts. DFT relaxed 3 of the proposed structures.", "known_errors": ["Against 9 binding energies of H, O and small molecules on Ru, Rh and Ir, derived from measurements, the mean absolute error was 0.33 eV (29% of the mean size) in rev-vdW-DF2, 0.49 (43%) in r²SCAN+rVV10, 0.33 (29%) in optB88-vdW and 0.29 (25%) in RPBE. In rev-vdW-DF2, all of them were too strong. RPBE's error is mostly that of NH₃ and two alkanes, which it binds too weakly or not at all. In rev-vdW-DF2, 7 differences between them of over 0.2 eV (0.61 on average) were 25% off, and 100% had the right sign. So rev-vdW-DF2 missed our pass mark (0.2 eV and 25%, with differences under 50% off and 85% right in sign). Trends between faces are barely tested. No measured case had a halogen, a precursor or a large ligand, or was on Mo or a compound.", "A random 75 early fragments were searched again, about three times as hard and from another seed. In rev-vdW-DF2 that found a state over 0.1 eV lower (3% of a mean formation energy) in 6 of them, by at most 0.8 eV. The larger ones among them had had about 50 to 65 starts on PET-MAD, where later ones have 112."], "first_starts_that_became_something_else_on_PET-MAD": {"SiI3* + I*": 79, "SiI* + 3 I*": 21, "4 I* + Si*": 5, "SiI2* + 2 I*": 1}, "outcome": "No minimum was found in which it stays whole. In rev-vdW-DF2 the lowest of its starts relaxed to SiI3* + I*.", "run_times": ["a search for a fragment's poses with the learned potential PET-MAD (77 atoms): 1,383 s on 16 vCPUs (Intel Xeon).", "relaxations with a learned potential, and not DFT (77 atoms): 25 s on one shared H100.", "rev-vdW-DF2 relaxation of a slab, 4 runs (72 to 77 atoms): 31 to 413 s each on 16 vCPUs (AMD EPYC, Intel Xeon).", "rev-vdW-DF2 single point on a slab, with a search for lower electronic states, 2 runs (72 atoms): 14 to 344 s each on 16 vCPUs (AMD EPYC).", "r²SCAN+rVV10 single point on a slab, with a search for lower electronic states (72 atoms): 104 s on 16 vCPUs (AMD EPYC).", "optB88-vdW single point on a slab, with a search for lower electronic states (72 atoms): 31 s on 16 vCPUs (AMD EPYC).", "RPBE single point on a slab, with a search for lower electronic states (72 atoms): 40 s on 16 vCPUs (Intel Xeon)."]}